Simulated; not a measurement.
{"formula": "C20H30MnN16O4S2", "space_group": "P-1", "property": "electric field gradients and quadrupole couplings", "method": {"name": "r²SCAN+rVV10", "program": "dft", "known_error": "In our tests on 74 crystals, none a known magnet or with a U, 83 quadrupole couplings lay typically 10% from the measured ones, but small ones can be far off, and in four salts with nearly degenerate d orbitals Fe's Mössbauer splittings were mostly 1.6 to 3 times too large."}, "notes": ["The gradients are for atoms at rest. Vzz is the tensor's principal value of largest size. A coupling is the size of eQVzz/h, for the isotope's tabulated quadrupole moment Q (Stone, IAEA, INDC(NDS)-0833, 2021). A site's number counts its element's sites in the structure's order.", "The gradients are those of the magnetic state, whose order, uneven filling of the orbitals or slight distortion can give a site a gradient or an asymmetry that the structure's symmetry forbids. Where it makes a site's atoms differ, the largest is given. An NQR line leaves out the hyperfine field of that order, which would split it.", "Our tests had no ²H, and no ¹⁴N in a molecule. Where water or a CH₃, NH₃ or NH₄ group turns, a measured coupling is an average, and can be far smaller.", "The remaining notes are on the crystal's structure and ground state.", "Without a U, the gap in r²SCAN+rVV10 of a compound with moments on an open d shell can be several times too narrow.", "r²SCAN+rVV10 can choose the wrong magnetic order, or give one to a crystal that really has none."], "caution": "Some of these results are doubtful; see the notes after them.", "values": {"sites": {"Mn": {"Vzz_1e21_V_per_m2": -1.41, "asymmetry": 0.15, "Vzz_axis": "at 14° to its shortest bond (to N)", "isotope": "55Mn", "quadrupole_coupling_size_MHz": 11.2, "highest_NQR_line_MHz": 3.35}, "C1": {"Vzz_1e21_V_per_m2": -2.26, "asymmetry": 0.55}, "C2": {"Vzz_1e21_V_per_m2": -2.57, "asymmetry": 0.3}, "C3": {"Vzz_1e21_V_per_m2": -2.09, "asymmetry": 0.29}, "C4": {"Vzz_1e21_V_per_m2": 4.29, "asymmetry": 0.06}, "C5": {"Vzz_1e21_V_per_m2": -1.94, "asymmetry": 0.57}, "C6": {"Vzz_1e21_V_per_m2": 3.78, "asymmetry": 0.15}, "C7": {"Vzz_1e21_V_per_m2": 0.95, "asymmetry": 0.99}, "C8": {"Vzz_1e21_V_per_m2": -0.87, "asymmetry": 0.88}, "C9": {"Vzz_1e21_V_per_m2": 3.8, "asymmetry": 0.22}, "C10": {"Vzz_1e21_V_per_m2": -3.37, "asymmetry": 0.03}, "O1": {"Vzz_1e21_V_per_m2": -23.0, "asymmetry": 0.55, "isotope": "17O", "quadrupole_coupling_size_MHz": 14.2, "highest_NQR_line_MHz": 4.06}, "O2": {"Vzz_1e21_V_per_m2": -22.5, "asymmetry": 0.6, "isotope": "17O", "quadrupole_coupling_size_MHz": 13.9, "highest_NQR_line_MHz": 3.93}, "N1": {"Vzz_1e21_V_per_m2": -8.73, "asymmetry": 0.81, "isotope": "14N", "quadrupole_coupling_size_MHz": 4.32, "highest_NQR_line_MHz": 4.11}, "N2": {"Vzz_1e21_V_per_m2": -6.2, "asymmetry": 0.3, "isotope": "14N", "quadrupole_coupling_size_MHz": 3.06, "highest_NQR_line_MHz": 2.53}, "N3": {"Vzz_1e21_V_per_m2": -6.2, "asymmetry": 0.25, "isotope": "14N", "quadrupole_coupling_size_MHz": 3.06, "highest_NQR_line_MHz": 2.49}, "N4": {"Vzz_1e21_V_per_m2": -5.66, "asymmetry": 0.7, "isotope": "14N", "quadrupole_coupling_size_MHz": 2.8, "highest_NQR_line_MHz": 2.59}, "N5": {"Vzz_1e21_V_per_m2": -3.22, "asymmetry": 0.18, "isotope": "14N", "quadrupole_coupling_size_MHz": 1.59, "highest_NQR_line_MHz": 1.26}, "N6": {"Vzz_1e21_V_per_m2": -5.65, "asymmetry": 0.73, "isotope": "14N", "quadrupole_coupling_size_MHz": 2.79, "highest_NQR_line_MHz": 2.6}, "N7": {"Vzz_1e21_V_per_m2": -3.28, "asymmetry": 0.04, "isotope": "14N", "quadrupole_coupling_size_MHz": 1.62, "highest_NQR_line_MHz": 1.23}, "N8": {"Vzz_1e21_V_per_m2": -8.94, "asymmetry": 0.75, "isotope": "14N", "quadrupole_coupling_size_MHz": 4.42, "highest_NQR_line_MHz": 4.14}, "H1": {"Vzz_1e21_V_per_m2": 2.57, "asymmetry": 0.08, "isotope": "2H", "quadrupole_coupling_size_MHz": 0.178, "highest_NQR_line_MHz": 0.137}, "H2": {"Vzz_1e21_V_per_m2": 2.78, "asymmetry": 0.09, "isotope": "2H", "quadrupole_coupling_size_MHz": 0.192, "highest_NQR_line_MHz": 0.148}, "H3": {"Vzz_1e21_V_per_m2": 2.85, "asymmetry": 0.07, "isotope": "2H", "quadrupole_coupling_size_MHz": 0.197, "highest_NQR_line_MHz": 0.151}, "H4": {"Vzz_1e21_V_per_m2": 2.66, "asymmetry": 0.09, "isotope": "2H", "quadrupole_coupling_size_MHz": 0.184, "highest_NQR_line_MHz": 0.142}, "H5": {"Vzz_1e21_V_per_m2": 2.7, "asymmetry": 0.03, "isotope": "2H", "quadrupole_coupling_size_MHz": 0.186, "highest_NQR_line_MHz": 0.141}, "H6": {"Vzz_1e21_V_per_m2": 2.73, "asymmetry": 0.03, "isotope": "2H", "quadrupole_coupling_size_MHz": 0.189, "highest_NQR_line_MHz": 0.143}, "H7": {"Vzz_1e21_V_per_m2": 2.91, "asymmetry": 0.08, "isotope": "2H", "quadrupole_coupling_size_MHz": 0.201, "highest_NQR_line_MHz": 0.155}, "H8": {"Vzz_1e21_V_per_m2": 2.62, "asymmetry": 0.09, "isotope": "2H", "quadrupole_coupling_size_MHz": 0.181, "highest_NQR_line_MHz": 0.14}, "H9": {"Vzz_1e21_V_per_m2": 2.86, "asymmetry": 0.09, "isotope": "2H", "quadrupole_coupling_size_MHz": 0.198, "highest_NQR_line_MHz": 0.153}, "H10": {"Vzz_1e21_V_per_m2": 2.68, "asymmetry": 0.08, "isotope": "2H", "quadrupole_coupling_size_MHz": 0.185, "highest_NQR_line_MHz": 0.142}, "H11": {"Vzz_1e21_V_per_m2": 2.69, "asymmetry": 0.06, "isotope": "2H", "quadrupole_coupling_size_MHz": 0.186, "highest_NQR_line_MHz": 0.142}, "H12": {"Vzz_1e21_V_per_m2": 2.66, "asymmetry": 0.06, "isotope": "2H", "quadrupole_coupling_size_MHz": 0.184, "highest_NQR_line_MHz": 0.141}, "H13": {"Vzz_1e21_V_per_m2": 2.71, "asymmetry": 0.02, "isotope": "2H", "quadrupole_coupling_size_MHz": 0.188, "highest_NQR_line_MHz": 0.141}, "H14": {"Vzz_1e21_V_per_m2": 2.64, "asymmetry": 0.03, "isotope": "2H", "quadrupole_coupling_size_MHz": 0.182, "highest_NQR_line_MHz": 0.138}, "H15": {"Vzz_1e21_V_per_m2": 2.73, "asymmetry": 0.09, "isotope": "2H", "quadrupole_coupling_size_MHz": 0.189, "highest_NQR_line_MHz": 0.146}, "S": {"Vzz_1e21_V_per_m2": 20.8, "asymmetry": 0.04, "isotope": "33S", "quadrupole_coupling_size_MHz": 34.8, "highest_NQR_line_MHz": 17.4}}}, "structure": {"cell": {"a": 8.474, "b": 8.773, "c": 10.553, "alpha": 82.18, "beta": 84.38, "gamma": 69.79}, "sites": [["Mn", "1a", 0, 0, 0], ["C", "2i", 0.0342, 0.6686, 0.8796], ["C", "2i", 0.1199, 0.2154, 0.7578], ["C", "2i", 0.221, 0.1805, 0.1215], ["C", "2i", 0.2513, 0.8916, 0.3808], ["C", "2i", 0.2419, 0.9656, 0.7374], ["C", "2i", 0.2645, 0.3297, 0.5683], ["C", "2i", 0.291, 0.2875, 0.4313], ["C", "2i", 0.3017, 0.4293, 0.3345], ["C", "2i", 0.3346, 0.3801, 0.199], ["C", "2i", 0.3747, 0.7583, 0.0778], ["O", "2i", 0.0611, 0.7967, 0.5137], ["O", "2i", 0.326, 0.6866, 0.5489], ["N", "2i", 0.0422, 0.4202, 0.1636], ["N", "2i", 0.0709, 0.1819, 0.0933], ["N", "2i", 0.1251, 0.068, 0.8122], ["N", "2i", 0.2052, 0.3219, 0.1636], ["N", "2i", 0.2091, 0.7838, 0.4891], ["N", "2i", 0.2282, 0.2004, 0.6557], ["N", "2i", 0.2367, 0.8104, 0.0416], ["N", "2i", 0.3086, 0.0406, 0.6412], ["H", "2i", 0.0449, 0.3319, 0.7906], ["H", "2i", 0.1358, 0.968, 0.3365], ["H", "2i", 0.1676, 0.6245, 0.8937], ["H", "2i", 0.1577, 0.4416, 0.5801], ["H", "2i", 0.1865, 0.2509, 0.4102], ["H", "2i", 0.1848, 0.5337, 0.3393], ["H", "2i", 0.2763, 0.8343, 0.7528], ["H", "2i", 0.34, 0.8126, 0.3153], ["H", "2i", 0.3394, 0.0823, 0.1117], ["H", "2i", 0.3136, 0.9619, 0.4216], ["H", "2i", 0.3393, 0.4818, 0.1286], ["H", "2i", 0.3756, 0.3479, 0.599], ["H", "2i", 0.4042, 0.4701, 0.3538], ["H", "2i", 0.4069, 0.183, 0.4227], ["H", "2i", 0.4534, 0.2799, 0.1895], ["S", "2i", 0.4379, 0.3128, 0.8687]], "relaxed_in": "r²SCAN+rVV10", "starting_structure": "a measured one from the Crystallography Open Database"}, "ground_state": {"method": "r²SCAN+rVV10", "program": "dft", "energy_above_hull_meV_per_atom": 286, "magnetic_order": "ferromagnetic", "kind_of_order_is_decided_in_this_method": false}, "notes_on_the_results": {"notes": ["By Löwdin's projections, Mn's d orbitals hold 5.21 electrons, and dxy + dx²−y² − (dxz + dyz)/2 − dz² is 0.00, with z along the axis of Vzz. These counts move charge from anions to cations, so they compare only between sites with like neighbours, and to about 0.03 electron. A positive imbalance makes Vzz more positive, but uneven p orbitals, which aren't counted, often outweigh it.", "Where the asymmetry is near 1, Vzz's sign and axis say little.", "The remaining notes are on the crystal's structure and ground state.", "The magnetic order is undecided, since the lowest states are too close to rank with confidence. The spins lie 8.5 Å or more apart and hardly couple, so they would be paramagnetic at all but the lowest temperatures."]}, "run_times": {"this_property": ["r²SCAN+rVV10 single point with electric field gradients (73 atoms, 60 k-points, spin-polarised): 1.7 min on 16 vCPUs (AMD EPYC).", "r²SCAN+rVV10 single point (73 atoms, 60 k-points, spin-polarised): 2.5 min on 16 vCPUs (AMD EPYC).", "Together these used 66 vCPU-minutes."]}}